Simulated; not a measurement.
{"formula": "Ba2IrGaN", "space_group": "P4/mmm", "property": "relaxed structure and formation energy", "method": {"name": "r²SCAN+rVV10", "program": "dft"}, "notes": ["A learned potential took the relaxation's first steps, and DFT finished it. No distortion of lower symmetry was looked for, except any that an order of spins or orbitals brings, so the crystal may be unstable against one.", "The values with spin–orbit coupling rest on a further run, with no atom moved and the spins started along c. All the others leave it out.", "The hull is built from a list of measured and predicted phases of these elements, in the same method. Most of those were relaxed by a learned potential and then loosely by DFT, which in a few left the potential's cell as it was.", "In our tests the cohesive energies of 22 transition metals missed by 0.4 eV per atom on average, and a compound carries its elements' errors in proportion.", "The states at the Fermi level are averaged over about 0.1 eV.", "The formation energy is relative to bcc Ba, fcc Ir, α-Ga and N₂ molecules.", "Our list of phases has no other structure of this formula, so none was compared."], "caution": "Some of these results are doubtful; see the notes after them.", "values": {"formation_energy_eV_per_atom": -0.534, "energy_above_hull_meV_per_atom": 122, "cohesive_energy_eV_per_atom": 4.51, "band_gap_eV": 0.0, "states_at_fermi_level_per_eV_per_atom": 0.46, "unenhanced_sommerfeld_coefficient_mJ_per_K2_per_mol_of_atoms": 1.08, "density_g_per_cm3": 7.18, "volume_Å3_per_atom": 25.46, "magnetic_order": "antiferromagnetic", "kind_of_order_is_decided_in_this_method": true, "net_moment_μB_per_formula_unit": 0.0, "formation_energy_with_spin_orbit_eV_per_atom": -0.528, "band_gap_with_spin_orbit_eV": 0.0, "states_at_fermi_level_with_spin_orbit_per_eV_per_atom": 0.47, "dimensions_of_bonding": 3, "is_polar": false, "nearest_neighbours_Å": {"Ir–N": 1.87, "Ba–N": 2.92, "Ba–Ga": 3.46}, "neighbours": {"Ba": "2 N at 2.92 Å (180° apart), 4 Ir at 3.46 Å and 4 Ga at 3.46 Å", "Ir": "2 N at 1.87 Å (180° apart) and 8 Ba at 3.46 Å", "Ga": "8 Ba at 3.46 Å", "N": "2 Ir at 1.87 Å (180° apart) and 4 Ba at 2.92 Å [NIr₂Ba₄ octahedron]"}, "shortest_distances_of_other_pairs_Å": {"Ba–Ba": 3.74, "Ir–Ir": 3.74, "Ga–Ga": 3.74}, "lowest_mixture_of_other_formulas": [{"formula": "BaIr2Ga2", "space_group": "Fddd", "share_of_atoms": 0.466, "formation_energy_eV_per_atom": -0.618, "structure_is_from": "OQMD"}, {"formula": "Ba12N7", "space_group": "P2/m", "share_of_atoms": 0.432, "formation_energy_eV_per_atom": -0.672, "structure_is_from": "our own calculations"}, {"formula": "Ba3Ga2N4", "space_group": "Pnna", "share_of_atoms": 0.061, "formation_energy_eV_per_atom": -0.792, "structure_is_from": "the Materials Project"}, {"formula": "BaIrN", "space_group": "P4/mmm", "share_of_atoms": 0.041, "formation_energy_eV_per_atom": -0.712, "structure_is_from": "our own calculations"}], "energy_above_that_mixture_meV_per_atom": 122}, "structure": {"cell": {"a": 5.833, "c": 3.742}, "sites": [["Ba", "2e", 0, 0.5, 0.5], ["Ir", "1a", 0, 0, 0], ["Ga", "1c", 0.5, 0.5, 0], ["N", "1b", 0, 0, 0.5]], "relaxed_in": "r²SCAN+rVV10", "before_relaxation": {"source": "a calculated one from the Alexandria database", "space_group": "P4/mmm", "cell": {"a": 5.915, "c": 3.787}, "sites": [["Ba", "2e", 0, 0.5, 0.5], ["Ir", "1a", 0, 0, 0], ["Ga", "1c", 0.5, 0.5, 0], ["N", "1b", 0, 0, 0.5]]}}, "notes_on_the_results": {"notes": ["Only some starts reach its moments, and DFT often gives such a metal moments that the real one lacks, so this one's may not be real."], "on_the_method": {"known_error": "On compounds with a large volume per atom in our tests, it missed measured formation enthalpies by 0.06 eV per atom and volumes by 1.7% on average. Its competing phases and elements may have used any of our builds. Put on one zero, their energies agreed within 0.13 meV per atom in nine of ten, but about one magnetic run in fifty ended in another state."}}, "run_times": {"relaxation_and_ground_state": ["The learned potential PET-MAD, first guess at the structure, which DFT may not use (5 atoms): 14 s on 4 vCPUs (AMD EPYC).", "r²SCAN+rVV10 single point, 11 runs: from 10 s (5 atoms, 72 k-points, spin-polarised) to 45 s (10 atoms, 150 k-points, spin-polarised, light settings) on 4 vCPUs (Intel Xeon), summing to 3.4 min.", "r²SCAN+rVV10 single point, 3 runs (10 atoms, spin-polarised): from 7 s (126 k-points, light settings) to 22 s (324 k-points) on 16 vCPUs, summing to 43 s.", "r²SCAN+rVV10 relaxation, 3 runs (spin-polarised, 4 steps): from 7 s (5 atoms, 300 k-points) to 45 s (10 atoms, 324 k-points) on 16 vCPUs, summing to 63 s.", "r²SCAN+rVV10 single point with band energies (10 atoms, 324 k-points, bands at 153 k-points, spin-polarised): 26 s on 16 vCPUs (Intel Xeon).", "r²SCAN+rVV10 single point with density of states, 2 runs (10 atoms, 72 k-points, 576-point k-mesh for the density of states, spin-polarised): 22 to 51 s each on 16 vCPUs.", "r²SCAN+rVV10+SOC single point with density of states (10 atoms, 72 k-points, 576-point k-mesh for the density of states): 62 s on 16 vCPUs (Intel Xeon).", "Together these used 86 vCPU-minutes."]}}